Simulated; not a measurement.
{"fragment": "N2H4", "formula": "H4N2", "covered_by": "O*, 9 in the cell, or 8.0 a nm²", "face": "Mo(110)", "about": "Part of a network of reactions for the thermal atomic layer deposition of Mo on itself. The slab was cut from the crystal at rev-vdW-DF2's lattice (a = 3.149 Å), and is 6.7 Å thick, with its lowest 50% of atoms held. In rev-vdW-DF2's tests of this slab with Cl, CO and an adatom, a finer k-mesh than the energies' moved an energy of adsorption by up to 0.03 eV (1.5%), a wider cell (where the site was the same) by 0.02 eV (0.8%), and more held layers by 0.02 eV (0.9%), where the percentages are of those energies' mean size. ", "method": "Plane-wave PAW DFT in our DFT code. rev-vdW-DF2 made the structures and vibrations, from starts that learned potentials proposed, and r²SCAN+rVV10, optB88-vdW and RPBE are single points on those structures. optB88-vdW is close kin to rev-vdW-DF2, so their agreement shows little. RPBE has no dispersion, so it binds large fragments too weakly, to the slab and to each other. A star marks what is adsorbed. Energies are electronic, with no zero-point energy unless they say so. PET-MAD ran with D3 dispersion. The slab is Mo64, with its lowest 32 atoms held, in a cell of 1.12 nm² by 22.5 Å, with a dipole correction. Its k-mesh is 2×2 shifted for structures and 3×3 for energies, which are extrapolated from a Gaussian smearing of 0.2 eV. Each energy had a search for lower electronic states. rev-vdW-DF2's also tested for a magnet, and the other methods have spin only where it found one. In a bond or a structure the slab's atoms are marked (s) and the layer's (l), and z is from the slab's highest atom under the layer alone. Atoms count as bonded within 1.22 times the sum of their covalent radii plus 0.1 Å, and hollows of different stacking aren't told apart. Wavenumbers are with the slab held still, so by the reduced mass the stretch of a bond to one of its atoms is too low, by up to about half where that atom is much the lighter. The layer is held still too, so the stretch of a heavy atom's bond to one of its light atoms can be several times too low. The layer's copies are spectators, and whatever the equation names is added to them. Every structure has that same count, which stay whole on the slab but are arranged anew, and its energy is taken against the layer alone, as its own search arranged it, which needn't be the lowest way. What is added can squeeze the spectators into the rest of a small cell, which can cost more than on a wide face at this coverage. Only a metal atom that is added, bare or in a complex, may bond to spectators, and not if one of its ligands is their like. Any other bond to one counts as another species, and so as another step. Whether such a layer would form, or last at a process's temperature, isn't tested here.", "the_layer_alone_in_rev-vdW-DF2": {"copies_by_their_bonds": {"O to 3 Mo": 9}}, "known_errors": ["Against 9 binding energies of H, O and small molecules on Ru, Rh and Ir, derived from measurements, the mean absolute error was 0.33 eV (29% of the mean size) in rev-vdW-DF2, 0.49 (43%) in r²SCAN+rVV10, 0.33 (29%) in optB88-vdW and 0.29 (25%) in RPBE. In rev-vdW-DF2, all of them were too strong. RPBE's error is mostly that of NH₃ and two alkanes, which it binds too weakly or not at all. In rev-vdW-DF2, 7 differences between them of over 0.2 eV (0.61 on average) were 25% off, and 100% had the right sign. So rev-vdW-DF2 missed our pass mark (0.2 eV and 25%, with differences under 50% off and 85% right in sign). Trends between faces are barely tested. No measured case had a halogen, a precursor or a large ligand, or was on Mo or a compound.", "That check is of clean faces. Among spectators only two values were checked, water's binding among O on Ru and CO's barrier to burning among O on Rh (with 0.44 of a layer, against the measured 0.5), and the mean absolute error was 0.18 eV (20% of the mean size) in rev-vdW-DF2, 0.33 (37%) in r²SCAN+rVV10, 0.18 (21%) in optB88-vdW and 0.27 (30%) in RPBE. These are too few for a pass.", "A lower arrangement may exist. A fragment that is no step's reactant has seldom had such a start.", "Of 161 random states and tops on covered faces, a search twice as long from another seed found one lower by over 0.1 eV for 29 (18%), by 1.12 eV at most, and only a higher one for 25. It found one for 1 of the 2 that had none.", "In 14 random cases with no spin in the narrower cells, VASP's r²SCAN+rVV10 gave the saddles' heights over their two ends within 0.008 eV of this program's on average (1.0% of their mean size), and 0.04 eV at worst."], "search": "The learned potential PET-MAD relaxed 72 starts, and then 32 changes to the lowest. Another learned potential relaxed the lowest again. DFT relaxed 4 of the proposed structures.", "reaction": "N2H4(g) → N2H4*", "its_energy_eV": {"covered": {"rev-vdW-DF2": -1.75, "r²SCAN+rVV10": -1.87, "optB88-vdW": -1.78, "RPBE": -0.79, "range": "1.08 eV, 70% of their mean size (0.12 eV without RPBE)", "signs": "agree"}, "clean": {"rev-vdW-DF2": -1.73, "r²SCAN+rVV10": -1.88, "optB88-vdW": -1.71, "RPBE": -0.91}}, "rise_from_the_clean_face_eV": {"rev-vdW-DF2": -0.02, "r²SCAN+rVV10": 0.01, "optB88-vdW": -0.06, "RPBE": 0.13, "range": "0.19 eV, of values near zero (0.07 eV without RPBE)", "signs": "differ, but only by RPBE's"}, "in_rev-vdW-DF2": {"bonded": "N to 1 Mo (×2)", "bonded_on_the_clean_face": "N to 1 Mo (×2)", "bonds_to_the_slab_Å": {"N1–Mo(s)": [2.32], "N4–Mo(s)": [2.31]}, "own_bonds_Å": {"N1–H2": 1.03, "N1–H3": 1.03, "N1–N4": 1.47, "N4–H5": 1.03, "N4–H6": 1.03}, "bader_charge_e": 0.2, "bader_charges_e": {"N1": -0.71, "H2": 0.4, "H3": 0.41, "N4": -0.72, "H5": 0.42, "H6": 0.4}, "work_function_eV": {"the_layer_alone": 5.43, "with_it": 4.12}, "wavenumbers_cm-1": "92 127 187 300 414 475 534 934 1083 1092 1131 1355 1555 1576 3255 3279 3347 3366", "to_the_nearest_spectators_Å": ["H5–O(l) 2.26", "H3–O(l) 2.56", "N4–O(l) 2.76"], "structure_Å": "N1 0.00 0.00 2.14; H2 -0.36 0.78 2.71; H3 0.89 -0.32 2.55; N4 -0.95 -1.11 2.13; H5 -1.87 -0.77 2.45; H6 -0.64 -1.87 2.75; Mo(s) 0.49 0.57 -0.05; Mo(s) -1.19 -1.85 -0.05; O(l) -3.56 -0.22 1.06; O(l) 2.84 -1.00 1.04; O(l) -1.58 -3.57 1.04"}, "run_times": ["a search for a fragment's layers with the learned potential PET-MAD (89 atoms): 1,288 s on 16 vCPUs (AMD EPYC).", "anneals by molecular dynamics, and relaxations with a learned potential, and not DFT (73 atoms): 126 s on one shared H100.", "relaxations with a learned potential, and not DFT, 2 runs (73 to 79 atoms): 1 to 2 s each on one shared H100.", "rev-vdW-DF2 relaxation of a slab in our DFT code, 9 runs (73 to 79 atoms): 36 to 124 s each on 16 vCPUs (AMD EPYC).", "rev-vdW-DF2 single point on a slab in our DFT code, with a search for lower electronic states, 3 runs (73 to 79 atoms): 18 to 240 s each on 16 vCPUs (AMD EPYC).", "a search for a fragment's poses with the learned potential PET-MAD (70 atoms): 176 s on 16 vCPUs (AMD EPYC).", "a search for a fragment's poses among spectators with the learned potential PET-MAD (79 atoms): 188 s on 16 vCPUs (AMD EPYC).", "r²SCAN+rVV10 single point on a slab in our DFT code, with a search for lower electronic states, 2 runs (73 to 79 atoms): 95 to 160 s each on 16 vCPUs (AMD EPYC).", "optB88-vdW single point on a slab in our DFT code, with a search for lower electronic states, 2 runs (73 to 79 atoms): 36 to 115 s each on 16 vCPUs (AMD EPYC, Intel Xeon).", "RPBE single point on a slab in our DFT code, with a search for lower electronic states, 2 runs (73 to 79 atoms): 32 to 110 s each on 16 vCPUs (AMD EPYC, Intel Xeon).", "rev-vdW-DF2 force constants of an adsorbate by finite differences in our DFT code (79 atoms): 537 s on 16 vCPUs (AMD EPYC)."]}